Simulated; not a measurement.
{"series": "Core levels after a step on hydroxylated monoclinic ZrO₂(-111), with 4.5 bridging OH per nm²: first ZrL₄ binds at O–H and loses L as HL; then the grafted group loses L as HL to another O–H; and in this step H₂O replaces the grafted group's L with OH, releasing HL", "what_changes": "the ligand L", "about": "These values are gathered from the members' own records, and the series may have further members that aren't given here. A pair of members is compared in the methods that have both. The methods disagree on it if two put it in opposite orders, each by more than any stated margin, and it's otherwise too close to tell if one is within that margin. Signs are counted likewise. A percentage is null where the mean size is within the margin. Agreement between methods doesn't show that they're right.", "quantities": [{"quantity": "Zr 3d5/2 binding energy from the clean face's vacuum level, in eV", "methods_and_checks": ["Plane-wave PAW DFT in VASP 6.6.1, as the difference of total energies with and without a core hole, corrected on a surface for the hole's periodic images. Each functional takes the same structure, which r²SCAN+rVV10 in our DFT code relaxed, mostly from a learned potential's proposal. Each element's binding energies are tied to one measured line, so the functionals' agreement on their size shows little, and it's their changes between members that test them. The runs have a frozen core, and on our test molecules r²SCAN's 2p shifts of Al, Si, P and S were on average 6 to 7% larger than all-electron PySCF's, by up to 0.6 eV, and some metals' were off by as large a share or more. A small shift whose initial- and final-state parts nearly cancel can be off by a larger one. A member with unlike atoms of an element gives the sort that its note names. Unless the quantity names an element, that atom can be of another element from one member to the next, as the one that binds comes first. Outside metals each face has its own zero, its vacuum level, so a change of binding energy between faces includes that of their potentials, and spectra wouldn't show it as it stands. Members can differ in their site and coverage, and their own records have the known errors."], "members": [{"member": "NEtMe", "note": "3d5/2 of Zr in C3H9NOZr, bonded to N and O, and to 3 O of the surface; its sort is unchecked against measurements", "r²SCAN": 185.4, "HSE06": 185.39, "PBEsol": 185.13}, {"member": "NMe₂", "note": "3d5/2 of Zr in C2H7NOZr, bonded to O and N, and to 3 O of the surface; its sort is unchecked against measurements", "r²SCAN": 185.76, "HSE06": 185.74, "PBEsol": 185.47}], "agreement": {"margin": 0.1, "all methods": {"on_each_member's_sign": {"agree": 2, "disagree": 0}, "on_each_pair's_order": {"agree": 1, "disagree": 0}}, "HSE06 against r²SCAN": {"on_each_member's_sign": {"agree": 2, "disagree": 0}, "on_each_pair's_order": {"agree": 1, "disagree": 0}, "mean_difference": -0.015, "mean_absolute_difference_as_percent_of_the_mean_size": 0.0, "mean_absolute_difference_in_changes_between_members_as_percent_of_their_mean_size": 2.8}, "PBEsol against r²SCAN": {"on_each_member's_sign": {"agree": 2, "disagree": 0}, "on_each_pair's_order": {"agree": 1, "disagree": 0}, "mean_difference": -0.28, "mean_absolute_difference_as_percent_of_the_mean_size": 0.2, "mean_absolute_difference_in_changes_between_members_as_percent_of_their_mean_size": 5.6}}}, {"quantity": "O 1s binding energy from the clean face's vacuum level, in eV", "methods_and_checks": ["Plane-wave PAW DFT in VASP 6.6.1, as the difference of total energies with and without a core hole, corrected on a surface for the hole's periodic images. Each functional takes the same structure, which r²SCAN+rVV10 in our DFT code relaxed, mostly from a learned potential's proposal. Each element's binding energies are tied to one measured line, so the functionals' agreement on their size shows little, and it's their changes between members that test them. The runs have a frozen core, and on our test molecules r²SCAN's 2p shifts of Al, Si, P and S were on average 6 to 7% larger than all-electron PySCF's, by up to 0.6 eV, and some metals' were off by as large a share or more. A small shift whose initial- and final-state parts nearly cancel can be off by a larger one. A member with unlike atoms of an element gives the sort that its note names. Unless the quantity names an element, that atom can be of another element from one member to the next, as the one that binds comes first. Outside metals each face has its own zero, its vacuum level, so a change of binding energy between faces includes that of their potentials, and spectra wouldn't show it as it stands. Members can differ in their site and coverage, and their own records have the known errors."], "members": [{"member": "NEtMe", "note": "1s of O in C3H9NOZr, bonded to H and Zr, and to Zr of the surface; its sort is unchecked against measurements", "r²SCAN": 535.94, "HSE06": 535.94, "PBEsol": 535.99}, {"member": "NMe₂", "note": "1s of O in C2H7NOZr, bonded to H and Zr; its sort is unchecked against measurements", "r²SCAN": 536.09, "HSE06": 536.05, "PBEsol": 536.15}], "agreement": {"margin": 0.1, "all methods": {"on_each_member's_sign": {"agree": 2, "disagree": 0}, "on_each_pair's_order": {"agree": 1, "disagree": 0}}, "HSE06 against r²SCAN": {"on_each_member's_sign": {"agree": 2, "disagree": 0}, "on_each_pair's_order": {"agree": 1, "disagree": 0}, "mean_difference": -0.02, "mean_absolute_difference_as_percent_of_the_mean_size": 0.0, "mean_absolute_difference_in_changes_between_members_as_percent_of_their_mean_size": 26.7}, "PBEsol against r²SCAN": {"on_each_member's_sign": {"agree": 2, "disagree": 0}, "on_each_pair's_order": {"agree": 1, "disagree": 0}, "mean_difference": 0.055, "mean_absolute_difference_as_percent_of_the_mean_size": 0.0, "mean_absolute_difference_in_changes_between_members_as_percent_of_their_mean_size": 6.7}}}, {"quantity": "N 1s binding energy from the clean face's vacuum level, in eV", "methods_and_checks": ["Plane-wave PAW DFT in VASP 6.6.1, as the difference of total energies with and without a core hole, corrected on a surface for the hole's periodic images. Each functional takes the same structure, which r²SCAN+rVV10 in our DFT code relaxed, mostly from a learned potential's proposal. Each element's binding energies are tied to one measured line, so the functionals' agreement on their size shows little, and it's their changes between members that test them. The runs have a frozen core, and on our test molecules r²SCAN's 2p shifts of Al, Si, P and S were on average 6 to 7% larger than all-electron PySCF's, by up to 0.6 eV, and some metals' were off by as large a share or more. A small shift whose initial- and final-state parts nearly cancel can be off by a larger one. A member with unlike atoms of an element gives the sort that its note names. Unless the quantity names an element, that atom can be of another element from one member to the next, as the one that binds comes first. Outside metals each face has its own zero, its vacuum level, so a change of binding energy between faces includes that of their potentials, and spectra wouldn't show it as it stands. Members can differ in their site and coverage, and their own records have the known errors."], "members": [{"member": "NEtMe", "note": "1s of N in C3H9NOZr, bonded to 2 C and Zr; its sort is unchecked against measurements", "r²SCAN": 402.2, "HSE06": 402.22, "PBEsol": 402.41}, {"member": "NMe₂", "note": "1s of N in C2H7NOZr, bonded to 2 C and Zr, and to Zr of the surface; its sort is unchecked against measurements", "r²SCAN": 402.18, "HSE06": 402.25, "PBEsol": 402.38}], "agreement": {"margin": 0.1, "all methods": {"on_each_member's_sign": {"agree": 2, "disagree": 0}, "on_each_pair's_order": {"agree": 0, "disagree": 0, "too_close_to_tell": 1}}, "HSE06 against r²SCAN": {"on_each_member's_sign": {"agree": 2, "disagree": 0}, "on_each_pair's_order": {"agree": 0, "disagree": 0, "too_close_to_tell": 1}, "mean_difference": 0.045, "mean_absolute_difference_as_percent_of_the_mean_size": 0.0, "mean_absolute_difference_in_changes_between_members_as_percent_of_their_mean_size": null}, "PBEsol against r²SCAN": {"on_each_member's_sign": {"agree": 2, "disagree": 0}, "on_each_pair's_order": {"agree": 0, "disagree": 0, "too_close_to_tell": 1}, "mean_difference": 0.205, "mean_absolute_difference_as_percent_of_the_mean_size": 0.1, "mean_absolute_difference_in_changes_between_members_as_percent_of_their_mean_size": null}}}, {"quantity": "C 1s binding energy from the clean face's vacuum level, in eV", "methods_and_checks": ["Plane-wave PAW DFT in VASP 6.6.1, as the difference of total energies with and without a core hole, corrected on a surface for the hole's periodic images. Each functional takes the same structure, which r²SCAN+rVV10 in our DFT code relaxed, mostly from a learned potential's proposal. Each element's binding energies are tied to one measured line, so the functionals' agreement on their size shows little, and it's their changes between members that test them. The runs have a frozen core, and on our test molecules r²SCAN's 2p shifts of Al, Si, P and S were on average 6 to 7% larger than all-electron PySCF's, by up to 0.6 eV, and some metals' were off by as large a share or more. A small shift whose initial- and final-state parts nearly cancel can be off by a larger one. A member with unlike atoms of an element gives the sort that its note names. Unless the quantity names an element, that atom can be of another element from one member to the next, as the one that binds comes first. Outside metals each face has its own zero, its vacuum level, so a change of binding energy between faces includes that of their potentials, and spectra wouldn't show it as it stands. Members can differ in their site and coverage, and their own records have the known errors."], "members": [{"member": "NEtMe", "note": "1s of C in C3H9NOZr, bonded to 2 H, N and C; its sort is unchecked against measurements", "r²SCAN": 290.3, "HSE06": 290.33, "PBEsol": 290.33}, {"member": "NMe₂", "note": "1s of C in C2H7NOZr, bonded to 3 H and N; its sort is unchecked against measurements", "r²SCAN": 289.71, "HSE06": 289.72, "PBEsol": 289.69}], "agreement": {"margin": 0.1, "all methods": {"on_each_member's_sign": {"agree": 2, "disagree": 0}, "on_each_pair's_order": {"agree": 1, "disagree": 0}}, "HSE06 against r²SCAN": {"on_each_member's_sign": {"agree": 2, "disagree": 0}, "on_each_pair's_order": {"agree": 1, "disagree": 0}, "mean_difference": 0.02, "mean_absolute_difference_as_percent_of_the_mean_size": 0.0, "mean_absolute_difference_in_changes_between_members_as_percent_of_their_mean_size": 3.4}, "PBEsol against r²SCAN": {"on_each_member's_sign": {"agree": 2, "disagree": 0}, "on_each_pair's_order": {"agree": 1, "disagree": 0}, "mean_difference": 0.005, "mean_absolute_difference_as_percent_of_the_mean_size": 0.0, "mean_absolute_difference_in_changes_between_members_as_percent_of_their_mean_size": 8.5}}}, {"quantity": "shift from the substrate's own line, of a surface atom that the species has changed, in eV", "methods_and_checks": ["Plane-wave PAW DFT in VASP 6.6.1, as the difference of total energies with and without a core hole, corrected on a surface for the hole's periodic images. Each functional takes the same structure, which r²SCAN+rVV10 in our DFT code relaxed, mostly from a learned potential's proposal. Each element's binding energies are tied to one measured line, so the functionals' agreement on their size shows little, and it's their changes between members that test them. The runs have a frozen core, and on our test molecules r²SCAN's 2p shifts of Al, Si, P and S were on average 6 to 7% larger than all-electron PySCF's, by up to 0.6 eV, and some metals' were off by as large a share or more. A small shift whose initial- and final-state parts nearly cancel can be off by a larger one. A member with unlike atoms of an element gives the sort that its note names. Unless the quantity names an element, that atom can be of another element from one member to the next, as the one that binds comes first. Outside metals each face has its own zero, its vacuum level, so a change of binding energy between faces includes that of their potentials, and spectra wouldn't show it as it stands. Members can differ in their site and coverage, and their own records have the known errors."], "members": [{"member": "NEtMe", "note": "1s of surface O bonded to Zr, and to Zr of the species; its sort is unchecked against measurements", "r²SCAN": -0.89, "HSE06": -0.92, "PBEsol": -0.87}, {"member": "NMe₂", "note": "1s of surface O bonded to Zr, and to Zr of the species; its sort is unchecked against measurements", "r²SCAN": -0.84, "HSE06": -0.88, "PBEsol": -0.82}], "agreement": {"margin": 0.1, "all methods": {"on_each_member's_sign": {"agree": 2, "disagree": 0}, "on_each_pair's_order": {"agree": 0, "disagree": 0, "too_close_to_tell": 1}}, "HSE06 against r²SCAN": {"on_each_member's_sign": {"agree": 2, "disagree": 0}, "on_each_pair's_order": {"agree": 0, "disagree": 0, "too_close_to_tell": 1}, "mean_difference": -0.035, "mean_absolute_difference_as_percent_of_the_mean_size": 4.0, "mean_absolute_difference_in_changes_between_members_as_percent_of_their_mean_size": null}, "PBEsol against r²SCAN": {"on_each_member's_sign": {"agree": 2, "disagree": 0}, "on_each_pair's_order": {"agree": 0, "disagree": 0, "too_close_to_tell": 1}, "mean_difference": 0.02, "mean_absolute_difference_as_percent_of_the_mean_size": 2.3, "mean_absolute_difference_in_changes_between_members_as_percent_of_their_mean_size": null}}}]}